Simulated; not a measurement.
{"formula": "SrYAu2Ge2", "space_group": "P-3m1", "property": "Mössbauer parameters", "of": {"nucleus": "197Au"}, "method": {"name": "r²SCAN", "program": "dft", "known_error": "Those of linear gold(I) were 11 to 38% too small, and those of square-planar gold(III) up to 1.9 mm/s off, most of all where the measured one is near zero."}, "notes": ["Spin–orbit coupling is left out, which can move the gradients at and beside Au. In our tests it moved some heavy elements' by next to nothing, and Bi's in Bi₂Se₃ by over half.", "The line was fitted to shifts from −1.47 to +2.45 mm/s, so one outside that range may be further off."], "structure": {"cell": {"a": 4.386, "c": 8.405}, "sites": [["Sr", "1a", 0, 0, 0], ["Y", "1b", 0, 0, 0.5], ["Au", "2d", "1/3", "2/3", 0.2745], ["Ge", "2d", "1/3", "2/3", 0.7298]], "relaxed_in": "r²SCAN", "starting_structure": "a calculated one from the Alexandria database"}, "values": {"sites": {"Au": {"isomer_shift_mm_per_s": null, "quadrupole_splitting_mm_per_s": 3.34, "Vzz_1e21_V_per_m2": 31.5, "asymmetry": 0, "Vzz_axis": "along c"}}}, "ground_state": {"method": "r²SCAN", "program": "dft", "energy_above_hull_meV_per_atom": 8, "magnetic_order": "none"}, "notes_on_the_results": {"notes": ["The parameters are for atoms at rest. Velocities are for the γ ray of 77.3 keV. The splitting has the sign of eQVzz, for the ground level's tabulated quadrupole moment Q of +547 mb (Stone, IAEA, INDC(NDS)-0833, 2021).", "At Au the isomer shift comes out as +4.25 mm/s.", "By Löwdin's projections in the DFT code, Au's d orbitals hold 9.58 electrons, and dxy + dx²−y² − (dxz + dyz)/2 − dz² is −0.09, with z along the axis of Vzz. These counts move charge from anions to cations, so they compare only between sites with like neighbours, and to about 0.03 electron. A positive imbalance makes Vzz more positive, but uneven p orbitals, which aren't counted, often outweigh it.", "The isomer shift is against a source in Pt, from the density at the nucleus by a straight line that is fitted to the measured shifts of 12 sites. It misses those by nearly a fifth of their range, so the shift isn't given as a value."]}, "run_times": {"this_property": ["r²SCAN single point with electric field gradients (6 atoms, 3,630 k-points): 47 s on 4 vCPUs (Intel Xeon).", "r²SCAN single point with electric field gradients on a coarser k-mesh as a check (6 atoms, 1,800 k-points): 34 s on 4 vCPUs (Intel Xeon).", "r²SCAN single point (6 atoms, 726 k-points): 15 s on 4 vCPUs (AMD EPYC).", "Together these used 6.4 vCPU-minutes."]}}